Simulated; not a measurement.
{"material": "amorphous P₀.₉Er₀.₁O₂.₄ on Si", "family": "amorphous insulators on silicon, germanium and other cubic channels", "design": {"channel": "Si", "host": "P", "guest": "Er", "share": 0.1, "nitrogen": 0}, "what": "one periodic stack of amorphous P₀.₉Er₀.₁O₂.₄ and Si(001), with two interfaces", "formula": "Er4O102P32Si88", "method": "A stack is periodic, with two abrupt interfaces on Si(001), and has no native oxide, interlayer, hydrogen or fixed charge. The insulator has just enough extra anions to take the electrons of the faces' cut bonds. The insulator was melted and quenched between the faces by the learned potential PET-MAD, with every mass set to 25 u, under restraints that keep the channel whole, its back bonds free of anions, the anions apart and the film unpolarised. Then r²SCAN relaxed it for up to about eight steps at one k-point, with the channel's inner planes held, and lined up the two sides by the potentials at their atoms. The insulator's edges are medians over 6 cells of the glass alone, which PET-MAD quenched and r²SCAN relaxed. They are from PBE0 with 1/ε∞ of exact exchange, in one snapshot of PET-MAD's zero-point and 300 K vibrations. The channel's edges are HSE06's at r²SCAN's lattice, with the valence edge raised as spin–orbit coupling raises r²SCAN's. The code is our DFT code, but for the channel's lattice and spin–orbit shift and the glass's ε∞, which are VASP's.", "check_against_measurements": {"summary": "This method failed its check, against internal photoemission from one group on 12 channels and photoemission from seven groups on silicon. Between channels, a change in the insulator's conduction edge over the channel's valence edge was 0.68 eV off (root mean square), where 0.5 was allowed and predicting no change gives 0.70. A change of insulator was 0.69 eV off for electrons, against 0.64, and 0.87 for holes, against 0.92. Without silica, both were about twice as far off as predicting no change. Against internal photoemission, the conduction edges of insulators other than silica lay 0.5 eV too low on silicon, on average, and 0.5 eV too high on germanium. Barriers for holes were 0.7 eV too high on average, and Al₂O₃'s and HfO₂'s on silicon 0.9 to 2.3 eV too high. Nine of the alloy channels weren't compared, SiGe among them. The channel's gap, which the barrier for electrons subtracts, is unchecked, as are the density, the permittivity and the bonds.", "properties": {}}, "known_limit": "Where our DFT code holds a lanthanide's 4f shell in the core, it uses pslibrary's PAW files with an added f projector. That projector was set by agreement with VASP, so a repeat in VASP isn't wholly independent.", "caveats": ["The potential feels no long-range field, and it sets where the ions near the interface end up, and so the interface's dipole. Melting eight pairs again in r²SCAN moved their mean barriers by up to 0.7 eV, and the standard errors leave that out.", "A stack has a gap if r²SCAN gives it over 0.3 eV at its one k-point. The others are averaged in, and the mean is unsound if they are the majority.", "The learned potential treated Er as Y. DFT has Er with its 4f shell in the core, so the edges leave out any 4f levels.", "By our own rule, a cell is partly crystallised if its cations' strongest Bragg peak is over half a perfect crystal's. Glassy ones have 0.15 to 0.4 of it, and some lie between.", "The hybrid's gaps of these glasses can miss those of real films by about 2 eV either way. Silica's is 9.9 eV against a measured 8.9 (Afanas'ev and Stesmans, 2000)."], "this_stack": {"electron_barrier_ev": null, "hole_barrier_ev": null, "r2scan_gap_at_one_k_point_ev": 0.163}, "mean_of_all_stacks": {"electron_barrier_ev": null, "hole_barrier_ev": null, "percent_with_a_gap": 20.0}, "partly_crystallised": false, "strongest_bragg_peak_of_the_cations": 0.234, "mean_atom_of_the_channel_faces": {"bonds_to_insulator_anions": 2.312, "bonds_to_insulator_cations": 0.0, "bonds_along_the_face": 0.0, "share_with_under_four_bonds": 0.0}, "largest_force_left_ev_angstrom": 0.312, "quench_ps": 14.4, "structure_from_learned_potential": {"lattice_angstrom": [[10.88, 0.0, 0.0], [0.0, 10.88, 0.0], [0.0, 0.0, 36.653]], "sites_fractional": [["Si", 0.9934, 0.9765, 0.3715], ["Si", 0.267, 0.2693, 0.3698], ["Si", 0.9745, 0.49, 0.3684], ["Si", 0.2596, 0.7589, 0.3694], ["Si", 0.4203, 0.9805, 0.3953], ["Si", 0.7672, 0.2885, 0.3727], ["Si", 0.485, 0.4611, 0.3712], ["Si", 0.7664, 0.7951, 0.3714], ["Si", 0.1251, 0.3807, 0.3341], ["Si", 0.3826, 0.1114, 0.3395], ["Si", 0.1237, 0.8689, 0.3316], ["Si", 0.3788, 0.6168, 0.3371], ["Si", 0.6264, 0.3724, 0.3308], ["Si", 0.8767, 0.1295, 0.3392], ["Si", 0.628, 0.8844, 0.331], ["Si", 0.8618, 0.6335, 0.3346], ["Si", 0.0, 0.2497, 0.2984], ["Si", 0.2526, 0.9998, 0.298], ["Si", 0.9957, 0.7461, 0.2964], ["Si", 0.2521, 0.5021, 0.2972], ["Si", 0.4986, 0.2406, 0.298], ["Si", 0.7549, 0.009, 0.2974], ["Si", 0.5009, 0.7484, 0.2985], ["Si", 0.7476, 0.5036, 0.296], ["Si", 0.125, 0.125, 0.2597], ["Si", 0.375, 0.375, 0.2597], ["Si", 0.125, 0.625, 0.2597], ["Si", 0.375, 0.875, 0.2597], ["Si", 0.625, 0.125, 0.2597], ["Si", 0.875, 0.375, 0.2597], ["Si", 0.625, 0.625, 0.2597], ["Si", 0.875, 0.875, 0.2597], ["Si", 0.0, 0.0, 0.2226], ["Si", 0.25, 0.25, 0.2226], ["Si", 0.0, 0.5, 0.2226], ["Si", 0.25, 0.75, 0.2226], ["Si", 0.5, 0.0, 0.2226], ["Si", 0.75, 0.25, 0.2226], ["Si", 0.5, 0.5, 0.2226], ["Si", 0.75, 0.75, 0.2226], ["Si", 0.125, 0.375, 0.1855], ["Si", 0.375, 0.125, 0.1855], ["Si", 0.125, 0.875, 0.1855], ["Si", 0.375, 0.625, 0.1855], ["Si", 0.625, 0.375, 0.1855], ["Si", 0.875, 0.125, 0.1855], ["Si", 0.625, 0.875, 0.1855], ["Si", 0.875, 0.625, 0.1855], ["Si", 0.0, 0.25, 0.1484], ["Si", 0.25, 0.0, 0.1484], ["Si", 0.0, 0.75, 0.1484], ["Si", 0.25, 0.5, 0.1484], ["Si", 0.5, 0.25, 0.1484], ["Si", 0.75, 0.0, 0.1484], ["Si", 0.5, 0.75, 0.1484], ["Si", 0.75, 0.5, 0.1484], ["Si", 0.125, 0.125, 0.1113], ["Si", 0.375, 0.375, 0.1113], ["Si", 0.125, 0.625, 0.1113], ["Si", 0.375, 0.875, 0.1113], ["Si", 0.625, 0.125, 0.1113], ["Si", 0.875, 0.375, 0.1113], ["Si", 0.625, 0.625, 0.1113], ["Si", 0.875, 0.875, 0.1113], ["Si", 0.9979, 0.0036, 0.0719], ["Si", 0.2469, 0.2523, 0.0749], ["Si", 0.0003, 0.4993, 0.076], ["Si", 0.2564, 0.7459, 0.0744], ["Si", 0.5002, 0.0007, 0.0739], ["Si", 0.7524, 0.2513, 0.0743], ["Si", 0.4997, 0.5064, 0.0739], ["Si", 0.7452, 0.7572, 0.0724], ["Si", 0.1122, 0.3656, 0.0396], ["Si", 0.3767, 0.1339, 0.0384], ["Si", 0.1316, 0.8718, 0.0389], ["Si", 0.3842, 0.6308, 0.0336], ["Si", 0.6379, 0.392, 0.0397], ["Si", 0.8655, 0.1269, 0.0335], ["Si", 0.6149, 0.8784, 0.0337], ["Si", 0.8772, 0.6256, 0.0404], ["Si", 0.9462, 0.2692, 0.9891], ["Si", 0.2746, 0.9812, 0.0042], ["Si", 0.0304, 0.7189, 0.0044], ["Si", 0.2262, 0.5088, 0.0061], ["Si", 0.5241, 0.2527, 0.0061], ["Si", 0.7134, 0.0213, 0.9928], ["Si", 0.4623, 0.7679, 0.9836], ["Si", 0.7766, 0.4889, 0.9956], ["O", 0.9633, 0.9581, 0.9251], ["O", 0.5533, 0.2686, 0.796], ["O", 0.8123, 0.9271, 0.5849], ["O", 0.2047, 0.7439, 0.7695], ["O", 0.4263, 0.7574, 0.8829], ["O", 0.313, 0.0325, 0.4222], ["P", 0.8027, 0.431, 0.4918], ["P", 0.978, 0.7023, 0.8428], ["O", 0.683, 0.0137, 0.9463], ["P", 0.7244, 0.2433, 0.7238], ["P", 0.6208, 0.9022, 0.8249], ["O", 0.0191, 0.6396, 0.743], ["P", 0.291, 0.6287, 0.7825], ["O", 0.6886, 0.2765, 0.4103], ["O", 0.1823, 0.0351, 0.9707], ["O", 0.3821, 0.357, 0.3796], ["O", 0.7994, 0.5173, 0.6192], ["O", 0.0949, 0.029, 0.8246], ["O", 0.7586, 0.6237, 0.9729], ["O", 0.5455, 0.0303, 0.8318], ["O", 0.7995, 0.7899, 0.9277], ["O", 0.6181, 0.1442, 0.9957], ["O", 0.992, 0.767, 0.9628], ["O", 0.1464, 0.1072, 0.466], ["Er", 0.7255, 0.5109, 0.855], ["O", 0.7739, 0.8724, 0.6877], ["O", 0.2672, 0.6004, 0.9001], ["P", 0.3537, 0.3492, 0.9467], ["O", 0.7816, 0.7019, 0.5779], ["O", 0.0188, 0.5728, 0.4029], ["P", 0.874, 0.6278, 0.7294], ["O", 0.8376, 0.4996, 0.7322], ["O", 0.5853, 0.5822, 0.5999], ["P", 0.9669, 0.6221, 0.49], ["O", 0.0882, 0.0174, 0.4039], ["O", 0.6549, 0.2286, 0.9224], ["O", 0.3933, 0.4048, 0.8267], ["O", 0.847, 0.6598, 0.8423], ["O", 0.9989, 0.8131, 0.8667], ["O", 0.5187, 0.0678, 0.8995], ["O", 0.9023, 0.0565, 0.7852], ["O", 0.0772, 0.2403, 0.9669], ["P", 0.3201, 0.719, 0.9125], ["P", 0.4555, 0.708, 0.8431], ["O", 0.0357, 0.2447, 0.7997], ["O", 0.3593, 0.3693, 0.9072], ["P", 0.5878, 0.8133, 0.4352], ["O", 0.0476, 0.9337, 0.5911], ["O", 0.5664, 0.4769, 0.408], ["O", 0.133, 0.617, 0.9925], ["O", 0.3256, 0.6761, 0.8268], ["Er", 0.1272, 0.9539, 0.8808], ["O", 0.6835, 0.866, 0.8585], ["P", 0.699, 0.693, 0.9402], ["O", 0.4037, 0.6259, 0.7614], ["O", 0.0794, 0.3426, 0.8613], ["O", 0.229, 0.5007, 0.4238], ["O", 0.1873, 0.7234, 0.4071], ["P", 0.4506, 0.0647, 0.8621], ["O", 0.8118, 0.389, 0.9012], ["O", 0.8151, 0.834, 0.5231], ["O", 0.8425, 0.9184, 0.984], ["O", 0.7706, 0.2795, 0.7647], ["O", 0.6868, 0.7595, 0.4076], ["O", 0.7145, 0.71, 0.6434], ["P", 0.1399, 0.6003, 0.4256], ["P", 0.9763, 0.3059, 0.8365], ["P", 0.1691, 0.1546, 0.9484], ["Er", 0.2247, 0.4797, 0.8539], ["O", 0.3819, 0.8958, 0.9856], ["O", 0.4199, 0.1987, 0.8492], ["O", 0.8686, 0.2952, 0.6276], ["Er", 0.8174, 0.9321, 0.7436], ["O", 0.8835, 0.8805, 0.3833], ["O", 0.543, 0.6059, 0.8443], ["O", 0.9593, 0.4362, 0.6626], ["O", 0.2725, 0.4437, 0.9668], ["O", 0.236, 0.8271, 0.9154], ["P", 0.9918, 0.1079, 0.8113], ["O", 0.8793, 0.3838, 0.3817], ["O", 0.3354, 0.994, 0.8639], ["O", 0.5473, 0.945, 0.4182], ["O", 0.1474, 0.1338, 0.9092], ["O", 0.9249, 0.1699, 0.8473], ["O", 0.0686, 0.6019, 0.8503], ["P", 0.8246, 0.7746, 0.6638], ["P", 0.6167, 0.3746, 0.4362], ["P", 0.7416, 0.835, 0.5606], ["O", 0.0072, 0.4577, 0.5914], ["O", 0.8559, 0.2349, 0.9522], ["O", 0.6775, 0.9182, 0.7884], ["P", 0.8137, 0.8452, 0.48], ["O", 0.8981, 0.0429, 0.6377], ["O", 0.6104, 0.8529, 0.5579], ["O", 0.1938, 0.2177, 0.4056], ["O", 0.2967, 0.2166, 0.9558], ["O", 0.8763, 0.394, 0.8287], ["O", 0.8078, 0.7288, 0.7492], ["O", 0.6597, 0.4731, 0.7911], ["P", 0.7077, 0.6253, 0.607], ["O", 0.6654, 0.6149, 0.909], ["O", 0.2089, 0.5242, 0.7925], ["O", 0.9214, 0.8099, 0.6358], ["O", 0.8664, 0.7168, 0.4678], ["O", 0.0036, 0.7579, 0.8024], ["O", 0.4722, 0.334, 0.9694], ["O", 0.8739, 0.9521, 0.4647], ["O", 0.3706, 0.8534, 0.3784], ["O", 0.4975, 0.818, 0.8193], ["P", 0.9134, 0.2972, 0.6694], ["O", 0.7679, 0.5253, 0.5191], ["P", 0.9344, 0.9475, 0.6117], ["O", 0.9296, 0.4928, 0.4728], ["P", 0.9018, 0.8674, 0.949], ["O", 0.4837, 0.7327, 0.4414], ["O", 0.9107, 0.4159, 0.9922], ["O", 0.7803, 0.3097, 0.6906], ["P", 0.6454, 0.3533, 0.7737], ["O", 0.7034, 0.405, 0.9616], ["O", 0.0257, 0.872, 0.7449], ["O", 0.8887, 0.6701, 0.6871], ["O", 0.6022, 0.3258, 0.7322], ["O", 0.597, 0.3466, 0.8588], ["P", 0.1819, 0.0946, 0.4284], ["P", 0.0621, 0.7576, 0.7639], ["O", 0.7154, 0.109, 0.7209], ["P", 0.7604, 0.3197, 0.9325], ["O", 0.9918, 0.2135, 0.6892], ["P", 0.4926, 0.3158, 0.8345], ["O", 0.7166, 0.4556, 0.4544], ["O", 0.0905, 0.6473, 0.4628], ["O", 0.8174, 0.2989, 0.4965], ["O", 0.3863, 0.6954, 0.9494], ["P", 0.9174, 0.4353, 0.6194], ["O", 0.5946, 0.7686, 0.9583], ["P", 0.6751, 0.0822, 0.9086], ["O", 0.6681, 0.8413, 0.4701], ["O", 0.5241, 0.3119, 0.4575]]}, "structure_after_r2scan": {"lattice_angstrom": [[10.88, 0.0, 0.0], [0.0, 10.88, 0.0], [0.0, 0.0, 36.653]], "sites_fractional": [["Si", 0.9962, 0.9741, 0.3715], ["Si", 0.2647, 0.2691, 0.3699], ["Si", 0.9715, 0.4913, 0.3678], ["Si", 0.2581, 0.7551, 0.3696], ["Si", 0.4187, 0.979, 0.3943], ["Si", 0.7696, 0.2852, 0.3722], ["Si", 0.4862, 0.4574, 0.3712], ["Si", 0.77, 0.7927, 0.3708], ["Si", 0.1232, 0.3805, 0.3339], ["Si", 0.3826, 0.1113, 0.3385], ["Si", 0.1234, 0.8658, 0.3317], ["Si", 0.3796, 0.6136, 0.3382], ["Si", 0.6276, 0.3699, 0.331], ["Si", 0.8803, 0.1283, 0.3401], ["Si", 0.6331, 0.8785, 0.3291], ["Si", 0.8605, 0.6333, 0.3326], ["Si", 0.9994, 0.2489, 0.2983], ["Si", 0.2514, 0.9984, 0.2981], ["Si", 0.9957, 0.7465, 0.2957], ["Si", 0.2522, 0.5015, 0.2974], ["Si", 0.4988, 0.2411, 0.2978], ["Si", 0.7577, 0.0117, 0.2974], ["Si", 0.4975, 0.7459, 0.2987], ["Si", 0.7456, 0.5015, 0.2957], ["Si", 0.125, 0.125, 0.2597], ["Si", 0.375, 0.375, 0.2597], ["Si", 0.125, 0.625, 0.2597], ["Si", 0.375, 0.875, 0.2597], ["Si", 0.625, 0.125, 0.2597], ["Si", 0.875, 0.375, 0.2597], ["Si", 0.625, 0.625, 0.2597], ["Si", 0.875, 0.875, 0.2597], ["Si", 0.0, 0.0, 0.2226], ["Si", 0.25, 0.25, 0.2226], ["Si", 0.0, 0.5, 0.2226], ["Si", 0.25, 0.75, 0.2226], ["Si", 0.5, 0.0, 0.2226], ["Si", 0.75, 0.25, 0.2226], ["Si", 0.5, 0.5, 0.2226], ["Si", 0.75, 0.75, 0.2226], ["Si", 0.125, 0.375, 0.1855], ["Si", 0.375, 0.125, 0.1855], ["Si", 0.125, 0.875, 0.1855], ["Si", 0.375, 0.625, 0.1855], ["Si", 0.625, 0.375, 0.1855], ["Si", 0.875, 0.125, 0.1855], ["Si", 0.625, 0.875, 0.1855], ["Si", 0.875, 0.625, 0.1855], ["Si", 0.0, 0.25, 0.1484], ["Si", 0.25, 0.0, 0.1484], ["Si", 0.0, 0.75, 0.1484], ["Si", 0.25, 0.5, 0.1484], ["Si", 0.5, 0.25, 0.1484], ["Si", 0.75, 0.0, 0.1484], ["Si", 0.5, 0.75, 0.1484], ["Si", 0.75, 0.5, 0.1484], ["Si", 0.125, 0.125, 0.1113], ["Si", 0.375, 0.375, 0.1113], ["Si", 0.125, 0.625, 0.1113], ["Si", 0.375, 0.875, 0.1113], ["Si", 0.625, 0.125, 0.1113], ["Si", 0.875, 0.375, 0.1113], ["Si", 0.625, 0.625, 0.1113], ["Si", 0.875, 0.875, 0.1113], ["Si", 0.0005, 0.9999, 0.0734], ["Si", 0.2462, 0.2509, 0.0735], ["Si", 0.0001, 0.4968, 0.0754], ["Si", 0.2544, 0.7441, 0.0739], ["Si", 0.5012, 0.0039, 0.074], ["Si", 0.7478, 0.2525, 0.0753], ["Si", 0.4978, 0.5038, 0.0729], ["Si", 0.7519, 0.7533, 0.0724], ["Si", 0.0941, 0.348, 0.038], ["Si", 0.3702, 0.1218, 0.0362], ["Si", 0.1232, 0.8631, 0.0381], ["Si", 0.3651, 0.6134, 0.0322], ["Si", 0.6249, 0.3791, 0.038], ["Si", 0.8473, 0.1045, 0.0395], ["Si", 0.6742, 0.9325, 0.0415], ["Si", 0.8662, 0.6102, 0.0383], ["Si", 0.9227, 0.2385, 0.9901], ["Si", 0.2716, 0.9619, 0.0031], ["Si", 0.0146, 0.7127, 0.0044], ["Si", 0.2015, 0.4976, 0.0045], ["Si", 0.5139, 0.239, 0.0032], ["Si", 0.6615, 0.9965, 0.9812], ["Si", 0.4265, 0.7305, 0.9785], ["Si", 0.7642, 0.4683, 0.9955], ["O", 0.9364, 0.933, 0.9159], ["O", 0.5195, 0.2536, 0.7908], ["O", 0.7593, 0.8941, 0.586], ["O", 0.1519, 0.7153, 0.7711], ["O", 0.392, 0.7364, 0.8764], ["O", 0.314, 0.0294, 0.4221], ["P", 0.8151, 0.3967, 0.4885], ["P", 0.9488, 0.6731, 0.8407], ["O", 0.61, 0.9835, 0.9388], ["P", 0.6888, 0.2214, 0.7191], ["P", 0.581, 0.8821, 0.8164], ["O", 0.9713, 0.6117, 0.742], ["P", 0.251, 0.603, 0.7774], ["O", 0.6891, 0.2689, 0.4093], ["O", 0.186, 0.0078, 0.9671], ["O", 0.3793, 0.3568, 0.3794], ["O", 0.7887, 0.4913, 0.6155], ["O", 0.0498, 0.0043, 0.8215], ["O", 0.7537, 0.5967, 0.9682], ["O", 0.5048, 0.0093, 0.8245], ["O", 0.7662, 0.7773, 0.9281], ["O", 0.6187, 0.1391, 0.9896], ["O", 0.9582, 0.777, 0.9659], ["O", 0.1503, 0.1054, 0.4664], ["Er", 0.6943, 0.4855, 0.855], ["O", 0.7487, 0.8518, 0.6817], ["O", 0.2272, 0.5849, 0.8934], ["P", 0.3315, 0.3367, 0.9455], ["O", 0.7537, 0.6698, 0.5731], ["O", 0.012, 0.582, 0.4009], ["P", 0.8303, 0.6059, 0.7249], ["O", 0.7875, 0.4796, 0.7263], ["O", 0.5681, 0.5403, 0.5978], ["P", 0.96, 0.6066, 0.49], ["O", 0.0886, 0.0121, 0.4049], ["O", 0.6302, 0.2047, 0.9201], ["O", 0.368, 0.3948, 0.8239], ["O", 0.8196, 0.6351, 0.8496], ["O", 0.998, 0.7768, 0.8634], ["O", 0.4783, 0.0635, 0.8915], ["O", 0.8559, 0.0285, 0.7826], ["O", 0.0512, 0.1936, 0.9686], ["P", 0.2862, 0.7007, 0.9059], ["P", 0.4253, 0.6831, 0.8374], ["O", 0.9904, 0.2178, 0.7948], ["O", 0.3392, 0.3565, 0.906], ["P", 0.5811, 0.8007, 0.4319], ["O", 0.9927, 0.8884, 0.5759], ["O", 0.5682, 0.4697, 0.4082], ["O", 0.1137, 0.6108, 0.9891], ["O", 0.2974, 0.6429, 0.8216], ["Er", 0.0985, 0.9374, 0.8764], ["O", 0.6531, 0.8487, 0.8485], ["P", 0.6768, 0.6681, 0.9404], ["O", 0.355, 0.616, 0.7532], ["O", 0.0508, 0.3164, 0.8546], ["O", 0.2149, 0.4948, 0.4219], ["O", 0.1884, 0.7219, 0.408], ["P", 0.4111, 0.0498, 0.8541], ["O", 0.7834, 0.3634, 0.8988], ["O", 0.7912, 0.8185, 0.5227], ["O", 0.8091, 0.9503, 0.972], ["O", 0.7375, 0.2578, 0.7599], ["O", 0.6897, 0.7537, 0.4063], ["O", 0.6914, 0.681, 0.6389], ["P", 0.132, 0.5998, 0.4251], ["P", 0.9405, 0.2832, 0.8321], ["P", 0.1519, 0.1284, 0.9475], ["Er", 0.1927, 0.4564, 0.8483], ["O", 0.3789, 0.8713, 0.9851], ["O", 0.3805, 0.1827, 0.8406], ["O", 0.856, 0.2698, 0.6248], ["Er", 0.777, 0.9096, 0.7383], ["O", 0.8859, 0.8775, 0.383], ["O", 0.5211, 0.589, 0.8404], ["O", 0.9353, 0.408, 0.6634], ["O", 0.2544, 0.4349, 0.9654], ["O", 0.2089, 0.8126, 0.9107], ["P", 0.9463, 0.0827, 0.808], ["O", 0.8766, 0.3865, 0.3813], ["O", 0.2968, 0.9781, 0.8569], ["O", 0.5453, 0.9359, 0.4165], ["O", 0.1279, 0.1096, 0.9082], ["O", 0.8851, 0.1495, 0.844], ["O", 0.0362, 0.5671, 0.8392], ["P", 0.7995, 0.7509, 0.6589], ["P", 0.6134, 0.3621, 0.4357], ["P", 0.7057, 0.8029, 0.5576], ["O", 0.0078, 0.4349, 0.5945], ["O", 0.8346, 0.2097, 0.9506], ["O", 0.6289, 0.8993, 0.7789], ["P", 0.7966, 0.8235, 0.4797], ["O", 0.887, 0.0168, 0.6292], ["O", 0.575, 0.8094, 0.5512], ["O", 0.1926, 0.2129, 0.405], ["O", 0.2697, 0.2072, 0.9545], ["O", 0.8416, 0.3743, 0.8263], ["O", 0.7616, 0.7089, 0.7432], ["O", 0.6315, 0.4532, 0.7878], ["P", 0.6885, 0.5911, 0.6035], ["O", 0.6341, 0.5991, 0.9083], ["O", 0.1819, 0.4894, 0.7869], ["O", 0.8976, 0.7821, 0.631], ["O", 0.8492, 0.6945, 0.4687], ["O", 0.9413, 0.732, 0.8], ["O", 0.4514, 0.3183, 0.9677], ["O", 0.8563, 0.9292, 0.4636], ["O", 0.3648, 0.857, 0.3757], ["O", 0.4598, 0.794, 0.8128], ["P", 0.8861, 0.2696, 0.6676], ["O", 0.7855, 0.4639, 0.5224], ["P", 0.9004, 0.9157, 0.6033], ["O", 0.9281, 0.4806, 0.4696], ["P", 0.8724, 0.8624, 0.9444], ["O", 0.4758, 0.7187, 0.4325], ["O", 0.8931, 0.3877, 0.9903], ["O", 0.7477, 0.2834, 0.6857], ["P", 0.6156, 0.3364, 0.7689], ["O", 0.6854, 0.3811, 0.9605], ["O", 0.9801, 0.8448, 0.7429], ["O", 0.8614, 0.6487, 0.6837], ["O", 0.5705, 0.3091, 0.7276], ["O", 0.5672, 0.3192, 0.8547], ["P", 0.1828, 0.0913, 0.4287], ["P", 0.0114, 0.7306, 0.7629], ["O", 0.6783, 0.0871, 0.7169], ["P", 0.7391, 0.2948, 0.9315], ["O", 0.9553, 0.182, 0.689], ["P", 0.4623, 0.299, 0.8294], ["O", 0.7083, 0.4388, 0.4572], ["O", 0.0812, 0.6447, 0.4622], ["O", 0.8398, 0.2666, 0.4826], ["O", 0.3591, 0.6748, 0.9418], ["P", 0.9074, 0.4111, 0.619], ["O", 0.5731, 0.7325, 0.9637], ["P", 0.63, 0.065, 0.9025], ["O", 0.6507, 0.818, 0.469], ["O", 0.5142, 0.2955, 0.4532]]}, "definitions": "The barrier for holes is the channel's valence edge less the insulator's, and that for electrons is the insulator's conduction edge less the channel's. By our own rule, the glass's valence edge passes over one filled level for every 20 anions, which in oxides usually puts it 0.2 to 0.7 eV under the highest, and with nitrogen can put it further. Its conduction edge passes over up to as many empty levels that are spread over fewer than ten atoms.", "notes_on_the_results": {"why_null": "Most of this design's stacks have no gap, so charge can cross their interfaces and pin the line-up. The mean barriers are left null, as are those of each stack with no gap."}, "run_times": ["r²SCAN and HSE06 on the channel's crystal in our DFT code (8 atoms): 26 s on 16 vCPUs (Intel Xeon).", "melt, quench and vibrations of the glass with PET-MAD, 6 runs (109 atoms): 1,212 to 2,873 s each on 4 vCPUs (AMD EPYC, Intel Xeon).", "r²SCAN relaxation of the glass in our DFT code, 6 runs (109 atoms): 379 to 1,622 s each on 16 vCPUs (AMD EPYC, Intel Xeon).", "levels of the glass in our DFT code, once with HSE06 and twice with dielectric-dependent PBE0, 6 runs (109 atoms): 255 to 710 s each on 16 vCPUs (AMD EPYC, Intel Xeon).", "melt and quench of the insulator on the channel with PET-MAD, 10 runs (226 atoms): 521 to 1,642 s each on 16 vCPUs (AMD EPYC, Intel Xeon).", "r²SCAN relaxation of the stack in our DFT code, 10 runs (226 atoms): 182 to 463 s each on 16 vCPUs (AMD EPYC, Intel Xeon)."]}